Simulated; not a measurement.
{"formula": "ScNi4Sn", "space_group": "F-43m", "property": "Mössbauer parameters", "of": {"nucleus": "119Sn"}, "method": {"name": "r²SCAN", "program": "dft", "known_error": "In our tests its isomer shifts missed 27 measured ones by 0.12 mm/s on average, and its splittings were typically a quarter off, and too large for tin(II)."}, "notes": ["The parameters are for atoms at rest.", "The isomer shift is against CaSnO₃ or SnO₂, from the density at the nucleus by a straight line that is fitted to measured shifts. How well it ranks similar crystals hasn't been tested.", "The values leave out spin–orbit coupling."], "values": {"sites": {"Sn": {"isomer_shift_mm_per_s": 1.5, "quadrupole_splitting_mm_per_s": 0}}}, "structure": {"cell": {"a": 6.837}, "sites": [["Sc", "4a", 0, 0, 0], ["Ni", "16e", 0.625, 0.625, 0.625], ["Sn", "4c", 0.25, 0.25, 0.25]], "relaxed_in": "r²SCAN", "starting_structure": "a measured one from the Crystallography Open Database"}, "ground_state": {"method": "r²SCAN", "program": "dft", "energy_above_hull_meV_per_atom": 0, "magnetic_order": "none"}, "notes_on_the_results": {"notes": ["By Löwdin's projections, Sn's valence shell holds 1.42 s and 3.19 p electrons. These counts move charge from anions to cations, so they compare only between sites with like neighbours, and to about 0.03 electron. In a few test crystals an s electron was worth about +3.6 mm/s of shift, and a p electron −0.4."]}, "run_times": {"this_property": ["r²SCAN single point with electric field gradients, 2 runs (6 atoms): 8 s (13×13×13 k-mesh) and 33 s (17×17×17 k-mesh) on 4 vCPUs (AMD EPYC).", "r²SCAN single point (6 atoms, 10×10×10 k-mesh): 17 s on 4 vCPUs (AMD EPYC).", "Together these used 3.9 vCPU-minutes."]}}